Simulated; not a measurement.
{"formula": "Ni2Rh7", "space_group": "P-31m", "property": "relaxed structure and formation energy", "method": {"name": "r²SCAN", "program": "dft", "known_error": "On magnetic metals in our tests, it missed measured formation enthalpies by 0.08 eV per atom and volumes by 2% on average. Its competing phases and elements may have used any of our builds. Put on one zero, their energies agreed within 0.13 meV per atom in nine of ten, but about one magnetic run in fifty ended in another state."}, "notes": ["A learned potential took the relaxation's first steps, and DFT finished it. No distortion of lower symmetry was looked for, except any that an order of spins or orbitals brings, so the crystal may be unstable against one.", "The hull is built from a list of measured and predicted phases of these elements, in the same method. Most of those were relaxed by a learned potential and then loosely by DFT, which in a few left the potential's cell as it was.", "In our tests the cohesive energies of 22 transition metals missed by 0.4 eV per atom on average, and a compound carries its elements' errors in proportion.", "The states at the Fermi level are averaged over about 0.1 eV.", "A label such as Rh1 counts that element's sites, in the structure's order.", "The formation energy is relative to ferromagnetic fcc Ni and fcc Rh.", "Our list of phases has no other structure of this formula, so none was compared.", "The calculation leaves out spin–orbit coupling, which is strong on Rh, and can change or remove the moments, and with them the order and any gap.", "r²SCAN can give a metal moments that are too large, or that the real one lacks, and can choose the wrong order."], "structure": {"cell": {"a": 4.605, "c": 6.469}, "sites": [["Ni", "2c", "1/3", "2/3", 0], ["Rh", "1a", 0, 0, 0], ["Rh", "6k", 0.3335, 0, 0.3275]], "relaxed_in": "r²SCAN", "before_relaxation": {"source": "a calculated one from the Alexandria database", "space_group": "P-31m", "cell": {"a": 4.657, "c": 6.535}, "sites": [["Ni", "2c", "1/3", "2/3", 0], ["Rh", "1a", 0, 0, 0], ["Rh", "6k", 0.3344, 0, 0.3287]]}}, "values": {"formation_energy_eV_per_atom": 0.037, "energy_above_hull_meV_per_atom": 37, "cohesive_energy_eV_per_atom": 5.23, "band_gap_eV": 0.0, "states_at_fermi_level_per_eV_per_atom": 1.21, "unenhanced_sommerfeld_coefficient_mJ_per_K2_per_mol_of_atoms": 2.84, "density_g_per_cm3": 11.71, "volume_Å3_per_atom": 13.2, "magnetic_order": "antiferromagnetic", "kind_of_order_is_decided_in_this_method": true, "net_moment_μB_per_formula_unit": 0.0, "dimensions_of_bonding": 3, "is_polar": false, "nearest_neighbours_Å": {"Ni–Rh": 2.62, "Rh–Rh": 2.62}, "neighbours": {"Ni": "9 Rh (6 at 2.62 and 3 at 2.66 Å) and 3 Ni at 2.66 Å [cuboctahedron]", "Rh1": "6 Rh at 2.62 Å and 6 Ni at 2.66 Å [cuboctahedron]", "Rh2": "2 Ni at 2.62 Å and 10 Rh (1 at 2.62, 6 at 2.66 and 3 at 2.71 Å) [cuboctahedron]"}, "lowest_mixture_of_other_formulas": [{"formula": "Rh", "share_of_atoms": 0.722}, {"formula": "Ni4Rh", "space_group": "I4/m", "share_of_atoms": 0.278, "formation_energy_eV_per_atom": -0.002, "structure_is_from": "Alexandria"}], "energy_above_that_mixture_meV_per_atom": 37}, "run_times": {"relaxation_and_ground_state": ["The learned potential PET-OMat, first guess at the structure, which DFT may not use (9 atoms): 7 s on 4 vCPUs (Intel Xeon).", "r²SCAN single point, 2 runs (9 atoms, spin-polarised): 22 s (81 k-points) and 29 s (968 k-points) on 4 vCPUs (Intel Xeon).", "r²SCAN relaxation (9 atoms, 384 k-points, spin-polarised, 5 steps): 28 s on 4 vCPUs (Intel Xeon 6975P-C).", "r²SCAN relaxation (9 atoms, 968 k-points, spin-polarised, 4 steps): 30 s on 16 vCPUs (Intel Xeon).", "r²SCAN single point, 5 runs (9 atoms, 384 k-points, light settings): from 11 s to 47 s (spin-polarised) on 4 vCPUs (AMD EPYC), summing to 2.0 min.", "r²SCAN single point, 8 runs (18 atoms, spin-polarised): from 8 s to 34 s (both of those: 192 k-points, light settings) on 16 vCPUs (AMD EPYC), summing to 2.3 min.", "r²SCAN relaxation, 2 runs (18 atoms, 192 k-points, spin-polarised): 15 s (4 steps) and 57 s (5 steps) on 16 vCPUs (AMD EPYC).", "r²SCAN single point with band energies (18 atoms, 484 k-points, bands at 115 k-points, spin-polarised): 44 s on 16 vCPUs (AMD EPYC).", "Together these used 89 vCPU-minutes."]}}